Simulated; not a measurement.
{"formula": "Ba3MgSb2O9", "space_group": "P6_3/mmc", "property": "relaxed structure and formation energy", "method": {"name": "r²SCAN", "program": "dft", "known_error": "On oxides and halides in our tests, it missed measured formation enthalpies by 0.07 eV per atom and volumes by 1% on average. Its competing phases and elements may have used any of our builds. Put on one zero, their energies agreed within 0.13 meV per atom in nine of ten, but about one magnetic run in fifty ended in another state."}, "notes": ["A learned potential took the relaxation's first steps, and DFT finished it. No distortion of lower symmetry was looked for, except any that an order of spins or orbitals brings, so the crystal may be unstable against one.", "The values with spin–orbit coupling rest on a further run, with no atom moved. All the others leave it out.", "The hull is built from a list of measured and predicted phases of these elements, in the same method. Most of those were relaxed by a learned potential and then loosely by DFT, which in a few left the potential's cell as it was.", "A label such as Ba1 counts that element's sites, in the structure's order.", "The formation energy is relative to bcc Ba, hcp Mg, rhombohedral Sb and O₂ molecules.", "Our list of phases has no other structure of this formula, so none was compared.", "The gap in r²SCAN is typically 20 to 30% too narrow, by our tests."], "values": {"formation_energy_eV_per_atom": -2.533, "energy_above_hull_meV_per_atom": 0, "cohesive_energy_eV_per_atom": 5.1, "band_gap_eV": 3.8, "gap_is_direct": true, "least_direct_gap_eV": 3.8, "density_g_per_cm3": 6.36, "volume_Å3_per_atom": 14.33, "magnetic_order": "none", "formation_energy_with_spin_orbit_eV_per_atom": -2.528, "band_gap_with_spin_orbit_eV": 3.81, "least_direct_gap_with_spin_orbit_eV": 3.81, "dimensions_of_bonding": 3, "is_polar": false, "nearest_neighbours_Å": {"Sb–O": 1.93, "Mg–O": 2.1, "Ba–O": 2.93}, "neighbours": {"Ba1": "12 O (6 at 2.94 and 6 at 2.95 Å) [BaO₁₂ anticuboctahedron]", "Ba2": "12 O (6 at 2.93, 3 at 2.99 and 3 at 3.00 Å) [BaO₁₂ cuboctahedron]", "Mg": "6 O at 2.10 Å [MgO₆ octahedron]", "Sb": "6 O (3 at 1.93 and 3 at 2.07 Å) [SbO₆ octahedron, angles 78 to 97°]", "O1": "2 Sb at 2.07 Å (87° apart) and 4 Ba (2 at 2.94 and 2 at 2.99 Å)", "O2": "1 Sb at 1.93 Å, 1 Mg at 2.10 Å and 4 Ba (2 at 2.93, 1 at 2.95 and 1 at 3.00 Å)"}, "shortest_distances_of_other_pairs_Å": {"Sb–Sb": 2.86, "Ba–Sb": 3.47, "Ba–Mg": 3.61}, "lowest_mixture_of_other_formulas": [{"formula": "Ba4Sb2O9", "space_group": "P6_3/m", "share_of_atoms": 0.667, "formation_energy_eV_per_atom": -2.485, "structure_is_by_analogy": true}, {"formula": "BaSb2O6", "space_group": "P-31m", "share_of_atoms": 0.2, "formation_energy_eV_per_atom": -2.075, "structure_is_from": "the Materials Project"}, {"formula": "MgO", "space_group": "Fm-3m", "share_of_atoms": 0.133, "formation_energy_eV_per_atom": -2.973, "structure_is_from": "the Materials Project"}], "energy_above_that_mixture_meV_per_atom": -65}, "measured": ["Measured at an unlisted temperature: a = 5.844 Å and c = 14.409 Å (Lufaso et al., Chemistry of Materials, 2005; COD 4000604). The relaxed volume is 0.9% larger. In the measured cell, the relaxed fractional coordinates put every atom within 0.03 Å of its measured place.", "Measured: volume 14.21 Å³/atom (diffraction)."], "structure": {"cell": {"a": 5.859, "c": 14.459}, "sites": [["Ba", "2b", 0, 0, 0.25], ["Ba", "4f", "1/3", "2/3", 0.0891], ["Mg", "2a", 0, 0, 0], ["Sb", "4f", "1/3", "2/3", 0.6512], ["O", "6h", 0.5185, 0.037, 0.25], ["O", "12k", 0.1692, 0.3384, 0.5837]], "relaxed_in": "r²SCAN", "before_relaxation": {"source": "a measured one from the Crystallography Open Database", "space_group": "P6_3/mmc", "cell": {"a": 5.844, "c": 14.409}, "sites": [["Ba", "2b", 0, 0, 0.25], ["Ba", "4f", "1/3", "2/3", 0.0911], ["Mg", "2a", 0, 0, 0], ["Sb", "4f", "1/3", "2/3", 0.6507], ["O", "6h", 0.5192, 0.0384, 0.25], ["O", "12k", 0.1695, 0.339, 0.5839]]}}, "notes_on_the_results": {"notes": ["Through its 12 O, Ba1 shares faces with 6 Ba, 2 Mg and 6 Sb, and corners with 12 Ba. Through its 12 O, Ba2 shares faces with 7 Ba, 3 Mg and 4 Sb, and corners with 9 Ba and 3 Sb. Through its 6 O, Mg shares faces with 8 Ba, and corners with 6 Sb. Through its 6 O, Sb shares faces with 7 Ba and 1 Sb, and corners with 3 Ba and 3 Mg.", "The relaxed crystal is itself among the listed phases, one from the Materials Project, and the Materials Project or the COD lists a sample in its space group.", "No moments survive from a start with parallel spins.", "The band gap is direct, at Γ."]}, "run_times": {"relaxation_and_ground_state": ["r²SCAN single point, 2 runs (30 atoms, 32 k-points): 20 s and 31 s (spin-polarised) on 4 vCPUs (Intel Xeon).", "r²SCAN single point (30 atoms, 147 k-points): 13 s on 16 vCPUs (Intel Xeon).", "r²SCAN relaxation (30 atoms, 32 k-points, 6 steps): 14 s on 16 vCPUs (Intel Xeon).", "r²SCAN single point with band energies (30 atoms, 32 k-points, bands at 40 k-points): 16 s on 16 vCPUs (Intel Xeon).", "r²SCAN single point with band energies (30 atoms, 32 k-points, bands at 3 k-points): 20 s on 4 vCPUs (Intel Xeon).", "r²SCAN+SOC single point with band energies (30 atoms, 32 k-points, bands at 7 k-points): 19 s on 16 vCPUs (AMD EPYC).", "Together these used 21 vCPU-minutes."]}}